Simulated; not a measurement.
{"material": "amorphous Si₀.₉Al₀.₁O₁.₄₂N₀.₃₅ on Si₃Ge", "family": "amorphous insulators on silicon, germanium and other cubic channels", "design": {"channel": "Si3Ge", "host": "Si", "guest": "Al", "share": 0.1, "nitrogen": 0.2}, "what": "band alignment of amorphous Si₀.₉Al₀.₁O₁.₄₂N₀.₃₅ and Si₃Ge(001), as the mean of 10 stacks", "method": "A stack is periodic, with two abrupt interfaces on Si₃Ge(001), and has no native oxide, interlayer, hydrogen or fixed charge. The insulator has just enough extra anions to take the electrons of the faces' cut bonds. The channel is an unstrained, ordered cell of eight atoms, and not a random alloy. The insulator was melted and quenched between the faces by the learned potential PET-MAD, with every mass set to 25 u, under restraints that keep the channel whole, its back bonds free of anions, the anions apart and the film unpolarised. Then r²SCAN relaxed it for up to about eight steps at one k-point, with the channel's inner planes held, and lined up the two sides by the potentials at their atoms. The insulator's edges are medians over 6 cells of the glass alone, which PET-MAD quenched and r²SCAN relaxed. They are from PBE0 with 1/ε∞ of exact exchange, in one snapshot of PET-MAD's zero-point and 300 K vibrations. The channel's edges are HSE06's at r²SCAN's lattice, with the valence edge raised as spin–orbit coupling raises r²SCAN's. The code is our DFT code, but for the channel's lattice and spin–orbit shift and the glass's ε∞, which are VASP's. The optical permittivity is from r²SCAN in VASP.", "check_against_measurements": {"summary": "This method failed its check, against internal photoemission from one group on 12 channels and photoemission from seven groups on silicon. Between channels, a change in the insulator's conduction edge over the channel's valence edge was 0.68 eV off (root mean square), where 0.5 was allowed and predicting no change gives 0.70. A change of insulator was 0.69 eV off for electrons, against 0.64, and 0.87 for holes, against 0.92. Without silica, both were about twice as far off as predicting no change. Against internal photoemission, the conduction edges of insulators other than silica lay 0.5 eV too low on silicon, on average, and 0.5 eV too high on germanium. Barriers for holes were 0.7 eV too high on average, and Al₂O₃'s and HfO₂'s on silicon 0.9 to 2.3 eV too high. Nine of the alloy channels weren't compared, SiGe among them. The channel's gap, which the barrier for electrons subtracts, is unchecked, as are the density, the permittivity and the bonds.", "properties": {}}, "caveats": ["The potential feels no long-range field, and it sets where the ions near the interface end up, and so the interface's dipole. Melting eight pairs again in r²SCAN moved their mean barriers by up to 0.7 eV, and the standard errors leave that out.", "A stack has a gap if r²SCAN gives it over 0.3 eV at its one k-point. The others are averaged in, and the mean is unsound if they are the majority.", "By our own rule, a cell is partly crystallised if its cations' strongest Bragg peak is over half a perfect crystal's. Glassy ones have 0.15 to 0.4 of it, and some lie between.", "The hybrid's gaps of these glasses can miss those of real films by about 2 eV either way. Silica's is 9.9 eV against a measured 8.9 (Afanas'ev and Stesmans, 2000)."], "against_photoemission": "This very pair wasn't compared. In the check's SiO₂ on Si, the insulator's conduction edge over the channel's valence edge is 0.11 eV below the median of 3 series of measurements (whose values span 0.2 eV), and the barrier for holes is 1.13 eV above the median of 5 series of measurements (whose values span 0.5 eV). Nitrogen moves the valence edge, and this design may miss by another amount.", "percent_of_stacks_with_a_gap": 40.0, "channel_gap_ev": 0.915, "values": {"electron_barrier_ev": null, "hole_barrier_ev": null, "insulator_gap_ev": 7.212, "density_g_cm3": 2.387, "optical_permittivity": 2.466}, "standard_errors_of_sampling": {"electron_barrier_ev": 0.203, "hole_barrier_ev": 0.28, "insulator_gap_ev": 0.352, "density_g_cm3": 0.028, "optical_permittivity": 0.016}, "standard_deviation_between_stacks_ev": 0.456, "with_the_glass_edges_from": {"r2scan": {"electron_barrier_ev": null, "hole_barrier_ev": null}, "hse06": {"electron_barrier_ev": null, "hole_barrier_ev": null}, "dielectric_dependent_pbe0_at_rest": {"electron_barrier_ev": null, "hole_barrier_ev": null}}, "partly_crystallised_but_counted_with_the_rest": {"stacks": "0 of 10", "cells_of_the_glass": "0 of 6"}, "definitions": "The barrier for holes is the channel's valence edge less the insulator's, and that for electrons is the insulator's conduction edge less the channel's. By our own rule, the glass's valence edge passes over one filled level for every 20 anions, which in oxides usually puts it 0.2 to 0.7 eV under the highest, and with nitrogen can put it further. Its conduction edge passes over up to as many empty levels that are spread over fewer than ten atoms.", "notes_on_the_results": {"why_null": "Most of this design's stacks have no gap, so charge can cross their interfaces and pin the line-up. The mean barriers are left null, as are those of each stack with no gap."}, "run_times": ["r²SCAN and HSE06 on the channel's crystal in our DFT code (8 atoms): 120 s on 16 vCPUs (Intel Xeon).", "melt, quench and vibrations of the glass with PET-MAD, 6 runs (119 atoms): 1,418 to 2,712 s each on 4 vCPUs (AMD EPYC, Intel Xeon).", "r²SCAN relaxation of the glass in our DFT code, 6 runs (119 atoms): 96 to 355 s each on 16 vCPUs (AMD EPYC, Intel Xeon).", "levels of the glass in our DFT code, once with HSE06 and twice with dielectric-dependent PBE0, 6 runs (119 atoms): 161 to 348 s each on 16 vCPUs (AMD EPYC, Intel Xeon).", "melt and quench of the insulator on the channel with PET-MAD, 10 runs (241 atoms): 651 to 1,617 s each on 16 vCPUs (AMD EPYC, Intel Xeon).", "r²SCAN relaxation of the stack in our DFT code, 10 runs (241 atoms): 133 to 693 s each on 16 vCPUs (Intel Xeon)."]}